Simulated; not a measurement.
{"formula": "LaFeZnAl2", "space_group": "P4/mmm", "property": "altermagnetism and spin splitting", "method": {"name": "r²SCAN", "program": "dft", "known_error": "Its classing of a given order agreed with a second analysis for all 137 antiferromagnets in our tests, so it is as sure as the calculated order and structure."}, "notes": ["The remaining notes are on the crystal's structure and ground state.", "r²SCAN puts the magnetic metals Cr, Fe and Co too low in energy beside many of their compounds, so one that has been made can seem unstable, most of all where that element is among its competing phases.", "r²SCAN can give a metal moments that are too large, or that the real one lacks, and can choose the wrong order."], "structure": {"cell": {"a": 4.593, "c": 4.697}, "sites": [["La", "1a", 0, 0, 0], ["Fe", "1d", 0.5, 0.5, 0.5], ["Zn", "1c", 0.5, 0.5, 0], ["Al", "2e", 0, 0.5, 0.5]], "relaxed_in": "r²SCAN", "starting_structure": "a calculated one from the Alexandria database"}, "values": {"is_altermagnet": false, "largest_spin_moment_within_a_sphere_μB": 1.78}, "ground_state": {"method": "r²SCAN", "program": "dft", "energy_above_hull_meV_per_atom": 160, "magnetic_order": "antiferromagnetic"}, "notes_on_the_results": {"notes": ["In the calculated order, spins are opposed in all of the Fe–Fe pairs at 4.59 Å and in all at 4.70 Å. The real crystal's pattern can be another.", "It isn't an altermagnet, since a translation takes one spin's atoms to the other's, which makes the two spins' bands the same at every k-point. None of the orders that were searched is one."]}}